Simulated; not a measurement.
{"formula": "MgCdZn2Te4", "space_group": "I-42m", "property": "point defect", "of": {"defect": "N on Te's site"}, "method": {"name": "r²SCAN+rVV10 supercell at one k-point, searched from several starting structures in PBEsol, corrected for its size, and set against HSE06's band edges", "program": "VASP 6.6.1, with our DFT code for the band edges and the permittivity, and pydefect 0.10.1 for the correction", "known_error": "Twenty-four acceptors' levels were 0.26 eV from measured ones on average, and mostly too deep; formation energies were 0.5 eV off for Schottky and Frenkel pairs, nearly all in halides, and a like calculation of neutral oxygen vacancies was 0.8 eV off."}, "notes": ["Charges from +3 to −1 were calculated, in a supercell of 48 atoms whose images lie 11.7 Å apart. There, at one mean-value k-point, away from Γ, VASP relaxed 16 defect structures with PBEsol, and then, with r²SCAN+rVV10, the best at each charge that the defect held. A relaxation stops, often at its first step in the second functional, once it is predicted to gain under 4 meV more in the first or 8 meV in the second, and that gain is counted. One that runs out of steps may have up to 50 meV left. The size correction (after Kumagai and Oba) uses a static permittivity of 9.5 to 9.6 by axis.", "N₂ is taken as no richer than at 1000 K and 1 bar, and all else is at 0 K.", "Only the nearest neighbours are listed, so longer bonds may be left out.", "The remaining notes are on the crystal's structure and ground state.", "The gap in r²SCAN+rVV10 is typically 20 to 30% too narrow, by our tests.", "With spin–orbit coupling a gap in r²SCAN+rVV10 is usually too narrow, so it needn't be nearer the real one than the gap without."], "caution": "Some of these results are doubtful; see the notes after them.", "values": {"host_band_gap_eV": 2.24, "stable_charges": [0, -1], "transition_levels": [{"charges": "0/-1", "above_valence_band_eV": 0.07, "below_conduction_band_eV": 2.17, "kind": "shallow acceptor"}], "formation_energy_with_fermi_level_at_valence_band_top_eV": {"0": 2.93, "-1": 3.0}, "formation_energy_with_fermi_level_in_mid_gap_eV": 1.88, "growth_for_these_energies": {"favours_the_defect": "most", "chemical_potentials_from_elements_at_0_K_eV": {"N": -1.03, "Te": -1.03}, "in_equilibrium_with": ["the phases into which the crystal would decompose, in its place", "elemental Cd", "N₂ gas at 1000 K and 1 bar", "solid CdTe from the Materials Project"]}}, "structure": {"cell": {"a": 6.249, "c": 12.684}, "sites": [["Mg", "2a", 0, 0, 0], ["Cd", "2b", 0, 0, 0.5], ["Zn", "4d", 0, 0.5, 0.25], ["Te", "8i", 0.2469, 0.2469, 0.134]], "relaxed_in": "r²SCAN+rVV10", "starting_structure": "a calculated one from the Alexandria database"}, "ground_state": {"method": "r²SCAN+rVV10", "program": "our DFT code", "energy_above_hull_meV_per_atom": 17, "magnetic_order": "none"}, "notes_on_the_results": {"notes": ["Aligned by the mean electrostatic potential, HSE06's valence-band top lies 0.25 eV below r²SCAN+rVV10's, and its conduction-band bottom 0.17 eV above r²SCAN+rVV10's, whose gap is 1.81 eV with the supercell's settings. These values leave out spin–orbit coupling, which narrows the ground state's gap by 0.27 eV. Unless it is said below, a deep level stays put while those edges move, so its depth changes by that edge's shift.", "The level (0/−1) is shallow: no deeper state of its hole was found by a search that began in PBEsol, and a hydrogen-like model with a calculated band mass of 0.5 free-electron masses binds it by roughly 0.074 eV.", "At a charge of −1, it has 2 Zn at 1.97 Å, 1 Mg at 2.03 Å and 1 Cd at 2.23 Å, where Te had 2 Zn at 2.65 Å, 1 Mg at 2.77 Å and 1 Cd at 2.81 Å, and 2 Zn atoms have moved 0.7 Å towards the defect's site.", "These energies put the crystal 17 meV per atom above its competing phases of other formulas, which is within the functional's error, so it is taken as level with them, which narrows the chemical potentials' range or fixes them.", "With the Fermi level at the valence-band top, the formation energy is 4.84 eV at a charge of +3, 4.59 eV at +2 and 4.03 eV at +1. By these runs those charges are never stable, and in a larger cell the defect may not keep them."]}, "run_times": {"this_property": ["Our DFT code, r²SCAN single point, 2 runs (8 atoms): 4 s (36 k-points) and 11 s (147 k-points) on 4 vCPUs.", "Our DFT code, r²SCAN single point with band energies, 2 runs (8 atoms, 36 k-points): 6 s (bands at 17 k-points) and 15 s (bands at 39 k-points) on 4 vCPUs (AMD EPYC).", "Our DFT code, HSE06 single point with band energies (8 atoms, 75 k-points, bands at 3 k-points): 95 s on 16 vCPUs (AMD EPYC).", "Our DFT code, r²SCAN single point with band energies (8 atoms, 75 k-points, bands at 4 k-points): 10 s on 4 vCPUs (AMD EPYC).", "Our DFT code, r²SCAN DFPT Γ-point phonons, permittivity and Born charges with their ground state (8 atoms, 75 k-points, 6×6×6 k-mesh for the density and further k-points of its own for the field's response): 44 s on 16 vCPUs (AMD EPYC).", "pydefect, finite-size charge corrections, 23 runs: 2 to 5 s each on 4 vCPUs (AMD EPYC), summing to 67 s.", "Its runs, timed or not, include those on the perfect crystal, and any on an element, but not those behind its hull of competing phases."]}}